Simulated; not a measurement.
{"formula": "Ta2CoRh", "space_group": "P4/mmm", "property": "plasma frequency and Fermi velocity", "method": {"name": "r²SCAN", "program": "The DFT code and BoltzTraP2 26.3.1", "known_error": "In our tests on 28 metals, its plasma frequencies missed the measured ones by 13% in the median and were mostly too high, most of all in the magnets Fe and FeSn, at 1.7 and 2.6 times the measured."}, "notes": ["BoltzTraP2 interpolated the bands from 405 irreducible k-points. The sums over the Fermi surface are at 300 K, without spin–orbit coupling. The plasma frequency is Drude's, unscreened. All electrons are taken to have one mean free path λ, which isn't calculated. Correlations that make electrons heavier are left out.", "These are the figures of the magnetic order that is given, and can change much with that order.", "The remaining notes are on the crystal's structure and ground state.", "r²SCAN puts the magnetic metals Cr, Fe and Co too low in energy beside many of their compounds, so one that has been made can seem unstable, most of all where that element is among its competing phases.", "r²SCAN can give a metal moments that are too large, or that the real one lacks, and can choose the wrong order."], "values": {"plasma_frequency_eV": 5.12, "rms_fermi_velocity_1e5_m_per_s": 5.01, "resistivity_times_mean_free_path_1e-16_ohm_m2": 10.3, "lowest_plasma_frequency_eV": 3.64, "highest_plasma_frequency_eV": 5.72, "resistivity_times_mean_free_path_along_best_axis_1e-16_ohm_m2": 8.42, "resistivity_times_mean_free_path_along_worst_axis_1e-16_ohm_m2": 18.6}, "structure": {"cell": {"a": 2.893, "c": 7.175}, "sites": [["Ta", "2g", 0, 0, 0.2367], ["Co", "1c", 0.5, 0.5, 0], ["Rh", "1d", 0.5, 0.5, 0.5]], "relaxed_in": "r²SCAN", "starting_structure": "a calculated one from the Alexandria database"}, "ground_state": {"method": "r²SCAN", "program": "dft", "energy_above_hull_meV_per_atom": 69, "magnetic_order": "antiferromagnetic"}, "notes_on_the_results": {"notes": ["The plasma frequency is 5.72 eV in the ab plane and 3.64 along c, with a root mean square of 5.12. On their own k-mesh, these sums have 0.60 states per eV and atom at the Fermi level.", "The resistivity times λ is 8.42 × 10⁻¹⁶ Ω m² in the ab plane and 18.6 along c, with a harmonic mean of 10.3."]}, "run_times": {"this_property": ["r²SCAN single point with band energies, 5 runs (8 atoms, 720 k-points, spin-polarised): from 17 s (bands at 168 k-points) to 34 s (bands at 320 k-points) on 16 vCPUs (Intel Xeon), summing to 1.9 min.", "BoltzTraP2, band interpolation and Boltzmann transport, 3 runs (8 atoms, 14 bands): from 8 s (72 irreducible k-points) to 9 s (405 irreducible k-points) on 4 vCPUs (AMD EPYC), summing to 26 s.", "Together these used 32 vCPU-minutes."]}}